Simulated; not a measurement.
{"formula": "Cs2O2", "space_group": "Immm", "property": "infrared spectrum", "method": {"name": "r²SCAN+rVV10, from the harmonic vibrations at Γ and the Born charges, with the response to a field in r²SCAN", "program": "dft", "known_error": "In our tests of r²SCAN on 200 measured infrared and Raman lines of 41 crystals, half of the frequencies were within 1.6% and nine in ten within 7%, soft ones worst, but no intensity was compared with a measurement."}, "notes": ["Only a few kinds of bond are examined in naming a mode's motion, so it may also stretch others.", "The lines are at their harmonic, transverse frequencies. Stability away from Γ wasn't calculated. Intensities are areas, averaged over directions and for a mole of the formula as it's written. A relative one has the largest as 100, and is null where symmetry forbids the line. Brackets give the direction of the field that is absorbed. Only the main shares of the kinetic energy are given.", "The remaining notes are on the crystal's structure and ground state.", "The gap in r²SCAN+rVV10 is typically 20 to 30% too narrow, by our tests."], "caution": "Some of these results are doubtful; see the notes after them.", "values": {"infrared_active_lines": 3, "strongest_line_cm-1": 192, "its_intensity_km_per_mol": 276, "total_intensity_km_per_mol": 744, "highest_polar_longitudinal_frequency_cm-1": 287, "lines": [{"frequency_cm-1": 73, "symmetry": "B2g", "relative_intensity": null, "raman_active": true, "kinetic_energy": "Cs 100%"}, {"frequency_cm-1": 88, "symmetry": "B3g", "relative_intensity": null, "raman_active": true, "kinetic_energy": "Cs 99%"}, {"frequency_cm-1": 102, "symmetry": "Ag", "relative_intensity": null, "raman_active": true, "kinetic_energy": "Cs 100%"}, {"frequency_cm-1": 158, "symmetry": "B2u (∥ b)", "relative_intensity": 78, "raman_active": false, "kinetic_energy": "O 89%", "motion": "shifts O₂ groups"}, {"frequency_cm-1": 180, "symmetry": "B3g", "relative_intensity": null, "raman_active": true, "kinetic_energy": "O 99%", "motion": "turns O₂ groups"}, {"frequency_cm-1": 184, "symmetry": "B1u (∥ c)", "relative_intensity": 92, "raman_active": false, "kinetic_energy": "O 89%", "motion": "shifts O₂ groups"}, {"frequency_cm-1": 192, "symmetry": "B3u (∥ a)", "relative_intensity": 100, "raman_active": false, "kinetic_energy": "O 89%", "motion": "shifts O₂ groups"}, {"frequency_cm-1": 273, "symmetry": "B1g", "relative_intensity": null, "raman_active": true, "kinetic_energy": "O 100%", "motion": "turns O₂ groups"}, {"frequency_cm-1": 828, "symmetry": "Ag", "relative_intensity": null, "raman_active": true, "kinetic_energy": "O 100%", "motion": "stretches O–O"}]}, "structure": {"cell": {"a": 4.258, "b": 6.384, "c": 7.483}, "sites": [["Cs", "4i", 0, 0, 0.2517], ["O", "4g", 0, 0.383, 0]], "relaxed_in": "r²SCAN+rVV10", "starting_structure": "a measured one from the Crystallography Open Database"}, "measured": ["The measured highest Raman-active phonon that isn't an LO mode is 742 cm⁻¹, by Raman scattering (Livneh et al., Journal of Raman Spectroscopy, 2002).", "A measured frequency includes anharmonicity, which a harmonic one leaves out, and a mode that the measurement doesn't see can lie higher."], "ground_state": {"method": "r²SCAN+rVV10", "program": "dft", "energy_above_hull_meV_per_atom": 0, "magnetic_order": "none"}, "notes_on_the_results": {"notes": ["By symmetry, the optical modes are 2Ag + B1g + B2g + 2B3g, seen in Raman spectra alone; and B1u + B2u + B3u, seen in infrared spectra alone.", "The second strongest line, at 184 cm⁻¹, is 92% as strong as the strongest, so a small error could make them change places.", "The Born charges, as means over directions and each element's atoms, are 1.35 for Cs and −1.35 for O."]}, "run_times": {"this_property": ["r²SCAN+rVV10 finite-difference Γ-point phonons with their ground state (4 atoms, 160 k-points): 12 s on 16 vCPUs (AMD EPYC).", "r²SCAN DFPT permittivity and Born charges with their ground state (4 atoms, 160 k-points, further k-points of its own for the field's response): 12 s on 4 vCPUs (AMD EPYC).", "Together these used 4.0 vCPU-minutes."]}}